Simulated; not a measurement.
{"formula": "PuCBr", "space_group": "C2/m", "property": "band gap", "method": {"name": "HSE06, without phonons or spin–orbit coupling", "program": "dft", "known_error": "In our tests HSE06 left no gap in two magnets that are measured to have one of about 1 eV or more."}, "notes": ["The calculation keeps the crystal's symmetry, so it could miss a gap that needs orbitals or charges to order, or atoms to pair.", "The remaining notes are on the crystal's structure and ground state.", "A partly filled 5f shell has several states in r²SCAN, and a calculation can end in one that is up to 0.1 eV per atom above the lowest, with another gap and another ranking of the magnetic orders. In our tests, r²SCAN's volumes for metals with moments on plutonium ran from 6% too small to 10% too large.", "The ground state's moments on plutonium are the spins alone, without the orbital moments that spin–orbit coupling brings. The real moments on plutonium, and their order, may be quite different, and in many such metals they vanish.", "DFT can miss strong correlation in the 5f bands of plutonium, so the real states at the Fermi level may be quite different.", "The ground state's two gaps alone don't show whether spin–orbit coupling has inverted the bands.", "Without a U, r²SCAN+rVV10 can turn an insulating oxide or halide with moments into a metal.", "r²SCAN+rVV10 can give a metal moments that are too large, or that the real one lacks, and can choose the wrong order."], "structure": {"cell": {"a": 6.973, "b": 3.716, "c": 10.077, "beta": 93.8}, "sites": [["Pu", "4i", 0.1432, 0, 0.1497], ["C", "4i", 0.4263, 0, 0.0394], ["Br", "4i", 0.1717, 0, 0.6564]], "relaxed_in": "r²SCAN+rVV10", "starting_structure": "a calculated one from the Open Quantum Materials Database"}, "values": {"band_gap_eV": 0.0}, "ground_state": {"method": "r²SCAN+rVV10", "program": "dft", "energy_above_hull_meV_per_atom": 0, "band_gap_eV": 0.0, "band_gap_with_spin_orbit_eV": 0.11, "magnetic_order": "antiferromagnetic"}, "notes_on_the_results": {"notes": ["The valence and conduction bands overlap, by at least 0.40 eV."]}, "run_times": {"this_property": ["HSE06 single point with band energies, unfinished (12 atoms, 60 k-points, bands at 8 k-points, spin-polarised): 5.0 h on 16 vCPUs (Intel Xeon).", "PBEsol+U single point, with its SCF unconverged (12 atoms, 16 k-points, spin-polarised): 42 s on 4 vCPUs (Intel Xeon).", "PBEsol+U single point, 3 runs (12 atoms, 16 k-points, spin-polarised): 20 to 52 s each on 4 vCPUs (Intel Xeon), summing to 1.9 min.", "PBEsol+U search for the lowest filling of the orbitals (12 atoms, 16 k-points, spin-polarised, light settings): 6.1 min on 4 vCPUs (Intel Xeon).", "HSE06 single point with band energies (12 atoms, 60 k-points, bands at 8 k-points, spin-polarised): 81 min on 16 vCPUs (Intel Xeon).", "HSE06 single point with band energies, with its SCF unconverged, 4 runs (12 atoms, 60 k-points, bands at 8 k-points, spin-polarised): 2.5 to 8.2 min each on 16 vCPUs (Intel Xeon), summing to 19 min.", "Together these used 107 vCPU-hours."]}}